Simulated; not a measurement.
{"formula": "Ba8As3PCl4", "space_group": "R-3m", "property": "relaxed structure and formation energy", "method": {"name": "r²SCAN+rVV10", "program": "dft"}, "notes": ["A learned potential took the relaxation's first steps, and DFT finished it. No distortion of lower symmetry was looked for, except any that an order of spins or orbitals brings, so the crystal may be unstable against one.", "The hull is built from a list of measured and predicted phases of these elements, in the same method. Most of those were relaxed by a learned potential and then loosely by DFT, which in a few left the potential's cell as it was.", "A label such as Ba1 counts that element's sites, in the structure's order.", "The formation energy is relative to bcc Ba, grey As, black P (measured enthalpies usually start from red P or else from white P, which lies higher) and Cl₂ molecules.", "Our list of phases has no other structure of this formula, so none was compared.", "The gap in r²SCAN+rVV10 is typically 20 to 30% too narrow, by our tests."], "caution": "Some of these results are doubtful; see the notes after them.", "values": {"formation_energy_eV_per_atom": -2.023, "energy_above_hull_meV_per_atom": 1, "cohesive_energy_eV_per_atom": 4.26, "band_gap_eV": 1.27, "density_g_per_cm3": 4.36, "volume_Å3_per_atom": 35.62, "magnetic_order": "none", "dimensions_of_bonding": 3, "is_polar": false, "nearest_neighbours_Å": {"Ba–P": 3.19, "Ba–As": 3.22, "Ba–Cl": 3.37}, "neighbours": {"Ba1": "3 As at 3.22 Å and 3 Cl at 3.37 Å [BaAs₃Cl₃ octahedron]", "Ba2": "1 P at 3.19 Å, 2 As at 3.22 Å and 3 Cl (2 at 3.37 and 1 at 3.40 Å) [BaPAs₂Cl₃ octahedron, angles 88 to 95°]", "As": "6 Ba at 3.22 Å", "P": "6 Ba at 3.19 Å", "Cl1": "6 Ba at 3.40 Å", "Cl2": "6 Ba at 3.37 Å"}, "lowest_mixture_of_other_formulas": [{"formula": "Ba2AsCl", "space_group": "R-3m", "share_of_atoms": 0.75, "formation_energy_eV_per_atom": -2.033, "structure_is_by_analogy": true}, {"formula": "Ba2PCl", "space_group": "R-3m", "share_of_atoms": 0.25, "formation_energy_eV_per_atom": -1.997, "structure_is_from": "the Materials Project"}], "energy_above_that_mixture_meV_per_atom": 1}, "structure": {"cell": {"a": 9.414, "c": 22.278}, "sites": [["Ba", "6c", 0, 0, 0.2439], ["Ba", "18h", 0.1651, 0.8349, 0.5767], ["As", "9d", 0.5, 0, 0.5], ["P", "3b", 0, 0, 0.5], ["Cl", "3a", 0, 0, 0], ["Cl", "9e", 0.5, 0, 0]], "relaxed_in": "r²SCAN+rVV10", "before_relaxation": {"source": "a calculated one from the Alexandria database", "space_group": "R-3m", "cell": {"a": 9.472, "c": 23.126}, "sites": [["Ba", "6c", 0, 0, 0.2426], ["Ba", "18h", 0.1645, 0.8355, 0.575], ["As", "9d", 0.5, 0, 0.5], ["P", "3b", 0, 0, 0.5], ["Cl", "3a", 0, 0, 0], ["Cl", "9e", 0.5, 0, 0]]}}, "notes_on_the_results": {"notes": ["Through its 3 As and 3 Cl, Ba1 shares edges with 12 Ba, and corners with 6 Ba (Ba–As/Cl–Ba 180°). Through its 2 As, 1 P and 3 Cl, Ba2 shares edges with 12 Ba, and corners with 6 Ba (Ba–P/As/Cl–Ba 180°).", "No moments survive from a start with parallel spins.", "Whether the band gap is direct is left open, since the calculated cell is nearly 4 copies of a smaller one, whose bands it folds together."], "on_the_method": {"known_error": "On compounds with a large volume per atom in our tests, it missed measured formation enthalpies by 0.06 eV per atom and volumes by 1.7% on average. Its competing phases and elements may have used any of our builds. Put on one zero, their energies agreed within 0.13 meV per atom in nine of ten, but about one magnetic run in fifty ended in another state."}}, "run_times": {"relaxation_and_ground_state": ["The learned potential PET-MAD, first guess at the structure, which DFT may not use (16 atoms): 9 s on 4 vCPUs (AMD EPYC).", "r²SCAN+rVV10 single point (16 atoms, 16 k-points, spin-polarised): 22 s on 4 vCPUs (Intel Xeon).", "r²SCAN+rVV10 relaxation, 2 runs (16 atoms): 9 s (16 k-points, 6 steps) and 15 s (4×4×4 k-mesh, 2 steps) on 16 vCPUs (Intel Xeon).", "r²SCAN+rVV10 single point with band energies (16 atoms, 16 k-points, bands at 30 k-points): 11 s on 16 vCPUs (Intel Xeon).", "r²SCAN+rVV10 single point with band energies (16 atoms, 16 k-points, bands at 10 k-points): 20 s on 4 vCPUs (Intel Xeon).", "Together these used 13 vCPU-minutes."]}}